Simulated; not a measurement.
{"formula": "AgBi4Te7", "space_group": "P-3m1", "property": "optical response and colour of a metal", "method": {"name": "r²SCAN+rVV10", "program": "dft", "known_error": "In our tests on 21 metals, its reflectance near 633 nm missed the measured one by 4 percentage points in the median, but by 19 to 28 in copper, TiN and AuAl₂, and in an earlier test by 38 in VN."}, "notes": ["The spectrum is that of independent particles, without local fields or spin–orbit coupling. The free electrons' damping isn't calculated, but taken as 0.1 eV. The transitions between bands are smeared by 0.1 eV, and their lifetimes, which would smooth peaks and dips, are left out.", "A reflectance is a flat surface's at normal incidence, and the colour is that of its mirror reflection in daylight. They and ε are means over polarisations. The film is free-standing and has that mean ε, and the sunlight is AM1.5G. The sphere is far smaller than the wavelength, and a value for a range is a mean over photon energy.", "Local fields would change ε most for light polarised perpendicular to its layers.", "The lowest plasmon is taken as the first energy at which ε₁ rises through zero with an ε₂ under 2, or under 5 if that zero is sharp. The strongest peak of energy loss can lie far higher. Over 8 eV ε₁ often grazes zero, so the plasmon can be many eV wide, and another zero could have counted. Its energy hasn't been tested against measurement."], "structure": {"cell": {"a": 4.349, "c": 24.105}, "sites": [["Ag", "1a", 0, 0, 0], ["Bi", "2d", "1/3", "2/3", 0.1471], ["Bi", "2d", "1/3", "2/3", 0.4143], ["Te", "1b", 0, 0, 0.5], ["Te", "2c", 0, 0, 0.2203], ["Te", "2d", "1/3", "2/3", 0.6578], ["Te", "2d", "1/3", "2/3", 0.9351]], "relaxed_in": "r²SCAN+rVV10", "starting_structure": "a calculated one from the Alexandria database"}, "values": {"unscreened_plasma_energy_of_free_electrons_eV": 1.72, "least_unscreened_plasma_energy_over_polarisations_eV": 1.16, "polarisation_of_plasmon_and_onset": "across c", "lowest_plasmon_eV": 16.34, "interband_onset_eV": null, "reflectance_percent": {"450 nm": 69, "550 nm": 63, "633 nm": 63, "650 nm": 62}, "permittivity_at_633_nm": {"ε1": 25, "ε2": 48}, "interband_ε2": {"0.5 eV": 44, "0.75 eV": 15, "1 eV": 7.5, "1.25 eV": 5.8, "1.5 eV": 14, "2 eV": 49, "3 eV": 24, "5 eV": 2.5}, "colour_CIELAB": {"L*": 84, "a*": 1, "b*": -4, "C*": 5}, "sunlight_absorbed_by_an_opaque_piece_percent": 43, "daylight_through_a_10_nm_film_percent": 9, "width_of_hyperbolic_range_eV": 0.0, "absorption_of_a_small_sphere_in_water_um2_per_um3": {"400 to 700 nm": 6.6, "700 to 1350 nm": 1.5}, "mean_interband_ε2_from_800_to_2500_nm": 13}, "ground_state": {"method": "r²SCAN+rVV10", "program": "dft", "energy_above_hull_meV_per_atom": 26, "magnetic_order": "none"}, "notes_on_the_results": {"notes": ["The free electrons' plasma energy is 1.72 eV (1.9 across c and 1.2 along c). The plasmon is given for light polarised across c, where the crystal conducts best. That polarisation's ε₁ first rises through zero at 0.24 eV, but with an ε₂ of 75 that is too damped to count as a plasmon. The lowest zero that is sharp, or has little loss, is the plasmon at 16.34 eV. By axis, the lowest plasmons are: none under 8 eV (a zero at 0.24 eV is too damped) across c and 6.27 eV along c.", "Up to 8 eV, the mean ε₂ of the transitions between bands has local peaks of 49 at 2.0 eV and 5.1 at 7.4 eV. For light polarised across c, the ε₂ of the transitions between bands is already over 1 at 0.3 eV, the lowest energy that is looked at, so no onset is given. A clear window, in which it stays under 1 just above the plasmon, is looked for only where the plasmon lies under 5 eV.", "Between 0.5 and 5 eV, a small sphere of it in water absorbs with its most prominent peak at 0.80 eV, where its cross-section for each volume is 4.7 μm² per μm³ and ε is 2.5 + 12i for the polarisation that absorbs most. By 5 eV that cross-section has risen further, to 204. The sphere's plasmon needs ε₁ near −3.5 and a small ε₂.", "From 7.13 eV to 7.66 eV, ε₁ is negative for one polarisation and positive for another, and that is the widest of several such stretches. But to count as hyperbolic it has to be larger in size than ε₂ in both, and no such range is 0.05 eV wide. Within that stretch it comes nearest at 7.41 eV, where ε is −1.5 + 5.3i across c and 1.4 + 4.7i along c.", "The remaining notes are on the crystal's structure and ground state.", "The ground state's Fermi level lies about 0.2 eV below a gap of about 0.8 eV, with 1 hole between them for every 12 atoms."]}, "run_times": {"this_property": ["r²SCAN+rVV10 single point with independent-particle optics (12 atoms, 200 k-points, 202 bands, k·p interpolation between the k-points): 47 s on 16 vCPUs (AMD EPYC)."]}}